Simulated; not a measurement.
{"formula": "CaAl2SiO6", "space_group": "P2_1/c", "property": "effective masses", "method": {"name": "r²SCAN without spin–orbit coupling or phonons, as the bare bands' conductivity masses, averaged over each edge's carriers at 300 K", "program": "The DFT code and BoltzTraP2 26.3.1", "known_error": "We have no test on bands as narrow as its holes', whose masses depend strongly on the functional, and whose real carriers often hop as small polarons, while in our tests the electrons' masses of 12 semiconductors were 8% off HSE06's."}, "notes": ["A carrier's mass is the harmonic mean over directions.", "The distance to the next band is the least at one k-point, among the states within 0.1 eV of the edge.", "Values are capped at 50 mₑ. A heavier mass is only rough, and the interpolation's noise can make it far too light.", "The remaining notes are on the crystal's structure and ground state.", "The gap in r²SCAN is typically 20 to 30% too narrow, by our tests."], "caution": "The crystal's structure or ground state is in some doubt; see the notes after the results.", "structure": {"cell": {"a": 9.602, "b": 8.668, "c": 5.279, "beta": 105.36}, "sites": [["Ca", "4e", 0.2328, 0.0616, 0.4854], ["Al", "4e", 0.0386, 0.1527, 0.8301], ["Al", "4e", 0.2437, 0.6605, 0.4855], ["Si", "4e", 0.4634, 0.1538, 0.1881], ["O", "4e", 0.1151, 0.2268, 0.1385], ["O", "4e", 0.1172, 0.5235, 0.2942], ["O", "4e", 0.1533, 0.6696, 0.7631], ["O", "4e", 0.3616, 0.6664, 0.2261], ["O", "4e", 0.3867, 0.5105, 0.6821], ["O", "4e", 0.4041, 0.2423, 0.9033]], "relaxed_in": "r²SCAN", "starting_structure": "a calculated one from the Materials Project"}, "values": {"electron_mass_mₑ": 0.46, "electron_masses_by_direction_mₑ": {"at 27° from the normal to the ab plane": 0.44, "along b": 0.46, "at 2° from [10−1]": 0.49}, "electron_density_of_states_mass_mₑ": 0.46, "effective_density_of_conduction_states_at_300_K_per_cm3": 7.8e+18, "conduction_bottom_at": "Γ", "distance_to_the_next_conduction_band_eV": 1.56, "hole_mass_mₑ": 4.0, "hole_masses_by_direction_mₑ": {"along b": 1.9, "along c": 5.0, "normal to the bc plane": "over 50"}, "hole_density_of_states_mass_mₑ": 5.3, "effective_density_of_valence_states_at_300_K_per_cm3": 3.1e+20, "valence_top_at": "Γ", "distance_to_the_next_valence_band_eV": 0.1}, "ground_state": {"method": "r²SCAN", "program": "dft", "energy_above_hull_meV_per_atom": 56, "magnetic_order": "none"}, "notes_on_the_results": {"notes": ["Holes, whose edge lies at Γ: 1.86 mₑ along b, 4.95 along c and 330 normal to the bc plane, with a harmonic mean of 4.04. Their density-of-states mass, with all bands and valleys, is 5.34 mₑ. At the edge's own wavevector, the next band lies 0.19 eV lower. Among the states within 0.1 eV of the edge, that vertical distance falls to about 0.10 eV.", "The remaining notes are on the crystal's structure and ground state.", "Another structure of this formula, one from the Materials Project in space group C2, lies 36 meV per atom below the crystal."]}, "run_times": {"this_property": ["r²SCAN single point with band energies, 5 runs (40 atoms, 24 k-points): from 25 s (bands at 48 k-points) to 62 s (bands at 251 k-points) on 16 vCPUs (Intel Xeon), summing to 3.9 min.", "r²SCAN single point with band energies (40 atoms, 24 k-points, bands at 1 k-point): 25 s on 4 vCPUs (Intel Xeon).", "BoltzTraP2, band interpolation and Boltzmann transport (40 atoms, 5 bands, 508 irreducible k-points): 4 s on 4 vCPUs (AMD EPYC).", "Together these used 65 vCPU-minutes."]}}